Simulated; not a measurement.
{"formula": "Cs2InSbI6", "space_group": "R-3", "property": "Bader charges", "method": {"name": "r²SCAN+rVV10, with Bader's analysis of the density", "program": "our DFT code", "known_error": "In our tests on over 100 crystals, our DFT code's and VASP's mean charges of an element differed by 0.01 e in the median, and by about 0.3 e at most, in perchlorates, where our DFT code's match a calculation with all the electrons."}, "notes": ["A Bader charge is not an oxidation state: in a salt it's usually smaller, and in an alloy it also counts how the atoms share the space.", "Our own script averages the atoms' charges, and gives any maximum of the density on a bond between two like atoms of a non-metal or metalloid to those atoms.", "Electrons between the atoms, as in an electride, count as an atom's unless the density has a maximum there.", "The values leave out spin–orbit coupling.", "The remaining notes are on the crystal's structure and ground state.", "The ground state's two gaps alone don't show whether spin–orbit coupling has inverted the bands."], "caution": "The crystal's structure or ground state is in some doubt; see the notes after the results.", "structure": {"cell": {"a": 8.705, "c": 20.978}, "sites": [["Cs", "6c", 0, 0, 0.2498], ["In", "3a", 0, 0, 0], ["Sb", "3b", 0, 0, 0.5], ["I", "18f", 0.0075, 0.4674, 0.249]], "relaxed_in": "r²SCAN+rVV10", "starting_structure": "a calculated one from the Alexandria database"}, "values": {"mean_charges_e": {"Cs": 0.86, "In": 0.71, "Sb": 0.93, "I": -0.56}, "mean_basin_volumes_Å3": {"Cs": 45.2, "In": 24.6, "Sb": 23.6, "I": 53.1}}, "ground_state": {"method": "r²SCAN+rVV10", "program": "our DFT code", "energy_above_hull_meV_per_atom": 65, "magnetic_order": "none"}, "notes_on_the_results": {"notes": ["The remaining notes are on the crystal's structure and ground state.", "The ground state's bands, in r²SCAN+rVV10, touch or overlap only slightly, and that functional can close a real gap."]}, "run_times": {"this_property": ["Our DFT code, r²SCAN+rVV10 single point with Bader charges (10 atoms, 6×6×6 k-mesh): 26 s on 16 vCPUs (Intel Xeon)."]}}